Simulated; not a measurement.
{"formula": "Rb3KS2", "space_group": "P-4m2", "property": "relaxed structure and formation energy", "method": {"name": "r²SCAN+rVV10", "program": "dft"}, "notes": ["A learned potential took the relaxation's first steps, and DFT finished it. No distortion of lower symmetry was looked for, except any that an order of spins or orbitals brings, so the crystal may be unstable against one.", "The hull is built from a list of measured and predicted phases of these elements, in the same method. Most of those were relaxed by a learned potential and then loosely by DFT, which in a few left the potential's cell as it was.", "A label such as Rb1 counts that element's sites, in the structure's order.", "The formation energy is relative to bcc Rb, bcc K and orthorhombic S₈.", "Our list of phases has no other structure of this formula, so none was compared.", "The gap in r²SCAN+rVV10 is typically 20 to 30% too narrow, by our tests."], "values": {"formation_energy_eV_per_atom": -1.232, "energy_above_hull_meV_per_atom": 17, "cohesive_energy_eV_per_atom": 2.83, "band_gap_eV": 2.29, "gap_is_direct": false, "least_direct_gap_eV": 2.36, "density_g_per_cm3": 2.69, "volume_Å3_per_atom": 36.97, "magnetic_order": "none", "dimensions_of_bonding": 3, "is_polar": false, "nearest_neighbours_Å": {"K–S": 3.28, "Rb–S": 3.28}, "neighbours": {"Rb1": "4 S at 3.33 Å [RbS₄ tetrahedron]", "Rb2": "4 S at 3.33 Å [RbS₄ tetrahedron]", "Rb3": "4 S at 3.28 Å [RbS₄ tetrahedron]", "K": "4 S at 3.28 Å [KS₄ tetrahedron]", "S": "6 Rb (2 at 3.28 and 4 at 3.33 Å) and 2 K at 3.28 Å [SRb₆K₂ cube]"}, "shortest_distances_of_other_pairs_Å": {"Rb–Rb": 3.81, "Rb–K": 3.81}, "lowest_mixture_of_other_formulas": [{"formula": "Rb2S", "space_group": "Fm-3m", "share_of_atoms": 0.5, "formation_energy_eV_per_atom": -1.227, "structure_is_from": "the Materials Project"}, {"formula": "RbKS", "space_group": "Pnma", "share_of_atoms": 0.5, "formation_energy_eV_per_atom": -1.27, "structure_is_from": "the Materials Project"}], "energy_above_that_mixture_meV_per_atom": 17}, "structure": {"cell": {"a": 5.394, "c": 7.625}, "sites": [["Rb", "1a", 0, 0, 0], ["Rb", "1b", 0.5, 0.5, 0], ["Rb", "1c", 0.5, 0.5, 0.5], ["K", "1d", 0, 0, 0.5], ["S", "2g", 0, 0.5, 0.256]], "relaxed_in": "r²SCAN+rVV10", "before_relaxation": {"source": "a calculated one from the Open Quantum Materials Database", "space_group": "P-4m2", "cell": {"a": 5.457, "c": 7.72}, "sites": [["Rb", "1a", 0, 0, 0], ["Rb", "1b", 0.5, 0.5, 0], ["Rb", "1c", 0.5, 0.5, 0.5], ["K", "1d", 0, 0, 0.5], ["S", "2g", 0, 0.5, 0.2552]]}}, "notes_on_the_results": {"notes": ["The relaxed crystal is itself among the listed phases, one from OQMD.", "No moments survive from a start with parallel spins.", "The band gap is indirect, from M to Γ. The least direct gap lies at Γ."], "on_the_method": {"known_error": "On compounds with a large volume per atom in our tests, it missed measured formation enthalpies by 0.06 eV per atom and volumes by 1.7% on average. Its competing phases and elements may have used any of our builds. Put on one zero, their energies agreed within 0.13 meV per atom in nine of ten, but about one magnetic run in fifty ended in another state."}}, "run_times": {"relaxation_and_ground_state": ["The learned potential PET-MAD, first guess at the structure, which DFT may not use (6 atoms): 14 s on 4 vCPUs (AMD EPYC).", "r²SCAN+rVV10 single point (6 atoms, 36 k-points, spin-polarised): 16 s on 4 vCPUs (Intel Xeon).", "r²SCAN+rVV10 relaxation (6 atoms, 36 k-points, 6 steps): 15 s on 4 vCPUs (Intel Xeon).", "r²SCAN+rVV10 relaxation (6 atoms, 245 k-points, 2 steps): 5 s on 16 vCPUs (AMD EPYC).", "r²SCAN+rVV10 single point with band energies, 2 runs (6 atoms, 36 k-points): 8 s (bands at 6 k-points) and 14 s (bands at 40 k-points) on 4 vCPUs (Intel Xeon).", "Together these used 5.8 vCPU-minutes."]}}